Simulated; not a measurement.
{"formula": "Mn4GaC2As", "space_group": "P-6m2", "property": "magnetic moments under pressure", "method": {"name": "r²SCAN, from cells of slightly less and more volume with the shape and atoms relaxed, at 0 K", "program": "dft", "known_error": "In our tests of r²SCAN on three strongly magnetic metals, the net moment's fall with pressure was within 12% of the measured one in two of them, but three times too small in YFe₂, and in 29 crystals whose d ln m/d ln V was 1 or more, another meta-GGA found no magnetic order in half, and typically differed by a factor of two in the rest."}, "notes": ["r²SCAN can give V, Cr or Mn moments that are too large, or that the real metal lacks, and may then make it far too soft. In one test, on ten metals in which a third or more of the atoms were of those elements and had at least 1 μB, three bulk moduli were 24 to 43% below the measured ones, and the rest within 18%.", "The remaining notes are on the crystal's structure and ground state.", "r²SCAN can give a metal moments that are too large, or that the real one lacks, and can choose the wrong order."], "caution": "The crystal's structure or ground state is in some doubt; see the notes after the results.", "values": {"log_moment_slope_with_log_volume": 1.33, "hydrostatic_bulk_modulus_GPa": 156}, "structure": {"cell": {"a": 2.992, "c": 11.753}, "sites": [["Mn", "2g", 0, 0, 0.3474], ["Mn", "2h", "1/3", "2/3", 0.174], ["Ga", "1a", 0, 0, 0], ["C", "2i", "2/3", "1/3", 0.2528], ["As", "1d", "1/3", "2/3", 0.5]], "relaxed_in": "r²SCAN", "starting_structure": "a calculated one from the Open Quantum Materials Database"}, "ground_state": {"method": "r²SCAN", "program": "dft", "energy_above_hull_meV_per_atom": 126, "magnetic_order": "antiferromagnetic"}, "notes_on_the_results": {"notes": ["With 2% less and more volume (steps of 0.02 in ln V), and the shape and atoms relaxed, in the same magnetic order, the pressure changes by +3.29 and −2.93 GPa, which is a bulk modulus of 156 GPa. Each 1% of volume changes a by 0.35% and c by 0.30%.", "The integral of the spin density's size, which is 1.30 μB per atom, changes by −2.59% when squeezed and by +2.73% when stretched, so d ln m/d ln V is 1.33.", "The remaining notes are on the crystal's structure and ground state.", "Against the structure on which the magnetic orders were first compared, the lowest one's relaxation strains the crystal by up to 1.0% and shifts atoms by up to 0.05 Å."]}, "run_times": {"this_property": ["r²SCAN relaxation in a fixed cell, 5 runs (8 atoms, 1,445 k-points, spin-polarised): from 16 s (1 step) to 43 s (4 steps) on 16 vCPUs, summing to 2.7 min."]}}